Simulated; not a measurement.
{"property": "XPS core-level shifts at a defect", "host": "hafnon, HfSiO₄", "formula": "HfSiO4", "space_group": "I4_1/amd", "defect": "Al on a site of Si", "symbol": "Al_Si(-1)", "charge": -1, "series": ["Core-level shifts of the host's atoms around a guest on a site of Si in hafnon, HfSiO₄"], "method": "Every value is calculated by DFT, and not measured, in the plane-wave PAW program VASP 6.6.1. The cell has 180 sites, on a lattice from r²SCAN in our DFT code, with one mean-value k-point, a cutoff of 410 eV and the PAW files Al_GW, Hf_sv_GW, O and Si_GW. The start is the lowest state of this charge in an earlier search of many sites, shapes and spins, in r²SCAN and HSE06. Its relaxation is in the meta-GGA r²SCAN, as a closed shell. That state's bonds, charges and core levels are used to choose at most three atoms, within 5.5 Å of the defect. On that structure, r²SCAN, the screened hybrid HSE06 and the GGA PBEsol give each one's binding energy as the difference of two total energies (ΔSCF), without and with a whole core hole. Its electron leaves the cell, the valence electrons relax, and the atoms and the other core electrons are held. The hole has no spin, and there is no spin–orbit coupling. Such an energy holds a constant of the PAW file, so only its shift is given, from a reference in the same supercell. Our own code aligns each cell with the perfect one by its far atoms' core levels, and takes out the potential of a charged defect's images, as Kumagai and Oba's point charges (Phys. Rev. B 89, 195205) in the crystal's calculated static permittivity. Bader charges are from critic2, with the smooth valence density summed in the whole density's basins, so they can differ from all-electron ones. The warm-ups start from neutral atoms' density, which in a charged cell draws a harmless warning from VASP's mixer (BRMIX).", "definitions": "A positive shift is to a higher binding energy. It's that between two peaks of one sample, with one Fermi level, in the limit of few defects. A defect that moves the Fermi level also moves all the peaks together, which isn't counted. A charged defect's own potential is counted, with no screening by free carriers or by a nearby defect of the other sign. The initial-state part is from the Kohn–Sham core level in the ground state, and the screening part is the rest, which is negative where the electrons screen the hole better than at the reference. The final state is the one that an SCF with a closed shell reached, and there are no satellites, widths or intensities. Few atoms lie beside a dilute defect, so a shift doesn't show that its peak could be seen. A small v is a vacancy.", "lab_check": "This method missed its lab check, whose mark was a mean miss of 25%. On 36 shifts of a host's atom with one or two known bonds changed, r²SCAN's mean miss was 0.63 eV, or 56% of the measured shifts' mean size (59% in HSE06 and 52% in PBEsol). Of the 34 that were measured at 0.3 eV or more, it gave 33 the right sign and 1 almost no shift, but it gave the smaller shift of Si–H in silicon the wrong sign. All are lines of O, C, Si, Ge or As, so no metal's line was checked, and none was measured at a lone defect in a bulk crystal. They are of the same bond at a surface, at an interface or in a film, where its strain, screening and charge differ. Our shift was too large in 13 of the 14 where our defect was charged (mostly O–H), and too small in 15 of the 22 where it was neutral. On 6 shifts between two forms of a guest, mostly in heavily doped or implanted samples, r²SCAN's mean miss was 2.55 eV (89%), with every sign right. Most of that miss is from two shifts in SiO₂ between forms of opposite charge, which it made about 2.5 times too large.", "known_error": "In our tests in r²SCAN, a cell about twice as large moved 35 shifts at 16 charged defects by a mean 0.02 eV (1.5% of their mean size) and at most 0.08, and 12 shifts at 6 neutral ones by a mean 0.04 eV (6%) and at most 0.15, at a deep defect in silicon. A cutoff of 600 eV with harder PAW files for the light elements moved 20 shifts by a mean 0.01 eV (0.7%). Like atoms' core levels in the perfect cells differ by up to 0.04 eV, and mostly by under 0.01, so a shift of under 0.1 eV means little. Searching 61 defects again, with three times the random moves, found a lower state at 7 of their 183 stable charges (4%).", "notes": ["Al's own line isn't given, as this defect is the reference for Al's other forms in this crystal.", "In our tests on a few gas molecules, this PAW file for Hf, with its frozen core, made Hf 4f shifts from the HfO₂ molecule's line about 0.3 eV (19%) larger than all-electron ΔSCF's in PySCF.", "In our tests on a few gas molecules, the frozen core of this PAW file for Si made Si 2p shifts about 10% larger than all-electron ΔSCF's in PySCF with bonds to F or Cl, and about 20% with bonds to O."], "lines": [{"line": "O 1s", "atom": "O5", "which": "the O whose bonds the defect changes most, or one of several such, which is on or near a site of its own, 1.7 Å from the nearest part of the defect", "neighbours_in_r²SCAN": "1 Al at 1.72 Å and 2 Hf at 2.03 to 2.18 Å", "Bader_charge_in_r²SCAN_e": -1.42, "against": "the line of O in the perfect crystal", "shift_eV": {"r²SCAN": -1.24, "HSE06": -1.25, "PBEsol": -1.18}, "agreement_between_methods": "The three methods agree on the sign. They span 0.07 eV, or 6% of their mean size.", "parts_in_r²SCAN_eV": {"initial_state": -1.1, "screening": -0.14}, "alignment_and_images_included_in_r²SCAN_eV": -0.28, "reference_sites_in_r²SCAN": [{"neighbours": "1 Si at 1.62 Å and 2 Hf at 2.12 to 2.26 Å", "Bader_charge_e": -1.48}]}, {"line": "Hf 4f", "atom": "Hf7", "which": "of the Hf at and around the defect, the one with the largest initial-state shift, which is on or near a site of its own, 3.0 Å from the nearest part of the defect", "neighbours_in_r²SCAN": "8 O at 2.13 to 2.29 Å", "Bader_charge_in_r²SCAN_e": 2.73, "against": "the line of Hf in the perfect crystal", "shift_eV": {"r²SCAN": -0.52, "HSE06": -0.53, "PBEsol": -0.49}, "agreement_between_methods": "The three methods agree on the sign. They span 0.04 eV, or 8% of their mean size.", "parts_in_r²SCAN_eV": {"initial_state": -0.52, "screening": 0.0}, "alignment_and_images_included_in_r²SCAN_eV": -0.27, "reference_sites_in_r²SCAN": [{"neighbours": "8 O at 2.12 to 2.26 Å", "Bader_charge_e": 2.74}]}, {"line": "Si 2p", "atom": "Si19", "which": "of the Si at and around the defect, the one with the largest initial-state shift, which is on or near a site of its own, 3.6 Å from the nearest part of the defect", "neighbours_in_r²SCAN": "4 O at 1.62 to 1.63 Å", "Bader_charge_in_r²SCAN_e": 3.19, "against": "the line of Si in the perfect crystal", "shift_eV": {"r²SCAN": -0.27, "HSE06": -0.27, "PBEsol": -0.26}, "agreement_between_methods": "The three methods agree on the sign. They span 0.01 eV, or 4% of their mean size.", "parts_in_r²SCAN_eV": {"initial_state": -0.27, "screening": 0.0}, "alignment_and_images_included_in_r²SCAN_eV": -0.27, "reference_sites_in_r²SCAN": [{"neighbours": "4 O at 1.62 Å", "Bader_charge_e": 3.19}]}], "structure_in_r²SCAN": {"shape": "One Al lies on a 4-fold site of Si, with 4 O at 1.72 Å.", "largest_force_eV_per_Å": 0.01, "triplet_above_the_closed_shell_at_this_structure_and_k_point_eV": 6.06, "nearest_and_most_shifted_atoms": {"columns": "atom, x, y and z (Å from the defect's middle), Bader charge (e), and initial-state shift (eV; Hf 4f, O 1s and Si 2p) from its own site in the perfect crystal, or for one of the defect's own atoms from its reference", "rows": ["Al1 0.000 0.000 0.000 +2.46 –", "O2 0.000 1.257 1.182 -1.42 -1.10", "O3 1.257 0.001 -1.181 -1.42 -1.10", "O4 -1.257 -0.001 -1.181 -1.42 -1.10", "O5 0.000 -1.256 1.182 -1.42 -1.10", "Hf6 0.000 0.000 -2.965 +2.73 -0.52", "Hf7 0.000 0.000 2.966 +2.73 -0.52", "O8 -0.001 -2.093 -2.587 -1.48 -0.31", "O9 0.001 2.093 -2.587 -1.48 -0.31", "O10 -2.092 0.001 2.587 -1.48 -0.31", "O11 2.093 0.000 2.587 -1.48 -0.31", "O12 1.218 -3.284 -0.413 -1.49 -0.28", "O13 -1.217 3.284 -0.413 -1.49 -0.28", "O14 -3.284 -1.217 0.413 -1.49 -0.28", "O15 3.285 1.217 0.413 -1.48 -0.28", "O16 -3.284 1.218 0.414 -1.48 -0.29", "Hf17 -3.256 0.000 -1.522 +2.72 -0.49", "Hf18 3.256 0.001 -1.522 +2.72 -0.49", "Si19 -3.288 0.000 1.488 +3.19 -0.27"]}, "primitive_cell_Å": ["3.2906 3.2906 2.9854", "-3.2906 -3.2906 2.9854", "3.2906 -3.2906 -2.9854"], "supercell_matrix": [[3, 1, 1], [-1, 0, 2], [-2, -3, -2]], "nearest_image_Å": 13.7}, "run_times": ["r²SCAN relaxation in VASP, with core levels and a triplet's single point (180 atoms): 1,687 s on 16 vCPUs (AMD EPYC).", "r²SCAN relaxation of the perfect cell in VASP, with core levels (180 atoms): 632 s on 16 vCPUs (AMD EPYC).", "r²SCAN single point in VASP, and its Bader charges in critic2, 2 runs (180 atoms): 389 to 461 s each on 16 vCPUs (AMD EPYC, Intel Xeon).", "r²SCAN single points without a core hole and with each, in VASP, from a semilocal warm-up, 4 runs (180 atoms): 908 to 1,897 s each on 16 vCPUs (AMD EPYC).", "HSE06 single point without a core hole, in VASP, from a semilocal warm-up, 2 runs (180 atoms): 1,890 to 2,858 s each on 16 vCPUs (AMD EPYC).", "HSE06 single point with a core hole, in VASP, from a semilocal warm-up, 6 runs (180 atoms): 2,060 to 2,920 s each on 16 vCPUs (AMD EPYC).", "PBEsol single points without a core hole and with each, in VASP, from a semilocal warm-up, 4 runs (180 atoms): 298 to 1,021 s each on 16 vCPUs (AMD EPYC).", "PBEsol single point without a core hole, in VASP, from a semilocal warm-up (180 atoms): 259 s on 16 vCPUs (AMD EPYC)."]}